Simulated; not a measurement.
{"formula": "Eu2Rh5B4", "space_group": "Fmmm", "property": "optical response and colour of a metal", "method": {"name": "r²SCAN", "program": "dft", "known_error": "In our tests on 21 metals, its reflectance near 633 nm missed the measured one by 4 percentage points in the median, but by 19 to 28 in copper, TiN and AuAl₂, and in an earlier test by 38 in VN."}, "notes": ["The spectrum is that of independent particles, without local fields or spin–orbit coupling. The free electrons' damping isn't calculated, but taken as 0.1 eV. The transitions between bands are smeared by 0.1 eV, and their lifetimes, which would smooth peaks and dips, are left out.", "A reflectance is a flat surface's at normal incidence, and the colour is that of its mirror reflection in daylight. They and ε are means over polarisations. The film is free-standing and has that mean ε, and the sunlight is AM1.5G. The sphere is far smaller than the wavelength, and a value for a range is a mean over photon energy.", "These are the figures of the magnetic order that is given, and can change much with that order. The plasma energy and colour can be far off if the moments are false. r²SCAN misplaces the f levels of Eu, so the transitions from or to them are unreliable.", "The lowest plasmon is taken as the first energy at which ε₁ rises through zero with an ε₂ under 2, or under 5 if that zero is sharp. The strongest peak of energy loss can lie far higher. Over 8 eV ε₁ often grazes zero, so the plasmon can be many eV wide, and another zero could have counted. Its energy hasn't been tested against measurement.", "The remaining notes are on the crystal's structure and ground state.", "r²SCAN puts Eu's filled 4f levels too high, which narrows the gap of a compound of divalent Eu or closes it, and its volume can be 5% too small. It also binds trivalent Eu too weakly, by about 0.6 eV for each Eu atom beyond its usual error, in our test against measurement.", "r²SCAN can choose the wrong magnetic order in a metal."], "structure": {"cell": {"a": 5.496, "b": 9.929, "c": 11.241}, "sites": [["Eu", "8i", 0, 0, 0.3575], ["Rh", "4a", 0, 0, 0], ["Rh", "8e", 0.25, 0.25, 0], ["Rh", "8f", 0.25, 0.25, 0.25], ["B", "16m", 0, 0.1618, 0.1296]], "relaxed_in": "r²SCAN", "starting_structure": "a measured one from the Crystallography Open Database"}, "values": {"unscreened_plasma_energy_of_free_electrons_eV": 2.53, "least_unscreened_plasma_energy_over_polarisations_eV": 2.36, "polarisation_of_plasmon_and_onset": "along a", "lowest_plasmon_eV": 13.24, "interband_onset_eV": null, "reflectance_percent": {"450 nm": 44, "550 nm": 52, "633 nm": 56, "650 nm": 56}, "permittivity_at_633_nm": {"ε1": -0.06, "ε2": 21}, "interband_ε2": {"0.5 eV": 39, "0.75 eV": 30, "1 eV": 26, "1.25 eV": 26, "1.5 eV": 28, "2 eV": 20, "3 eV": 10, "5 eV": 7.9}, "plasmonic_quality_−ε1/ε2_at_633_nm": 0.0, "colour_CIELAB": {"L*": 77, "a*": 0, "b*": 8, "C*": 8}, "sunlight_absorbed_by_an_opaque_piece_percent": 47, "daylight_through_a_10_nm_film_percent": 25, "width_of_hyperbolic_range_eV": 0.0, "absorption_of_a_small_sphere_in_water_um2_per_um3": {"400 to 700 nm": 18, "700 to 1350 nm": 4.5}, "mean_interband_ε2_from_800_to_2500_nm": 28}, "ground_state": {"method": "r²SCAN", "program": "dft", "energy_above_hull_meV_per_atom": 0, "magnetic_order": "ferromagnetic"}, "notes_on_the_results": {"notes": ["The free electrons' plasma energy is 2.53 eV (2.7 along a, 2.4 along b and 2.5 along c). The plasmon is given for light polarised along a, where the crystal conducts best. That polarisation's ε₁ first rises through zero at 0.63 eV, but with an ε₂ of 32 that is too damped to count as a plasmon. The lowest zero that is sharp, or has little loss, is the plasmon at 13.24 eV.", "For light polarised along a, the ε₂ of the transitions between bands is already over 1 at 0.3 eV, the lowest energy that is looked at, so no onset is given. A clear window, in which it stays under 1 just above the plasmon, is looked for only where the plasmon lies under 5 eV.", "At 633 nm, by axis, ε is 1.1 + 22i along a, −6.5 + 17i along b and 5.2 + 22i along c. Depending on the polarisation, it reflects 55% along a, 60% along b and 52% along c, a contrast of 8 points.", "The absorption of a small sphere of it in water has no strong, clear peak between 0.5 and 5 eV, but rises to 49 μm² per μm³ by 5 eV. The sphere's plasmon needs ε₁ near −3.5 and a small ε₂.", "From 5.27 eV to 7.42 eV, ε₁ is negative for one polarisation and positive for another, and that is the widest of several such stretches. But to count as hyperbolic it has to be larger in size than ε₂ in both, and no such range is 0.05 eV wide. Within that stretch it comes nearest at 6.84 eV, where ε is 0.56 + 5.5i along a, 2.2 + 7.3i along b and −0.95 + 6.3i along c."]}, "run_times": {"this_property": ["r²SCAN single point with independent-particle optics (11 atoms, 640 k-points, 97 empty bands, spin-polarised): 30 min on 16 vCPUs (AMD EPYC)."]}}